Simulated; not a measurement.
{"material": "amorphous Ge₄₂Se₅₈", "nominal_atomic_percent": {"Ge": 42.0, "Se": 58.0}, "how_its_cells_were_made": "A learned potential (a NEP) cooled 6 melts of about 100 atoms (starting temperature 1200 K) at 0.7 K/ps, under 0.3 GPa, and another, PET-MAD, annealed them. VASP, in r²SCAN+rVV10 without spin, then relaxed each glass's atoms and volume at 0 K. The melts were cooled under a load, which was chosen to bring six trial glasses near their measured densities. So fast a quench leaves more disorder than a real glass has, and the composition may really crystallise or unmix.", "cell": "Number 1 of 6. One cell's values scatter about the glass's.", "atoms_in_the_cell": {"Ge": 42, "Se": 58}, "structure": {"method": "A learned potential's quench, last relaxed in r²SCAN+rVV10 by our DFT code.", "cubic_cell_side_angstrom": 14.161, "positions_angstrom": {"Ge": [[6.77, 3.03, 8.06], [13.66, 14.15, 3.11], [2.98, 6.54, 5.72], [7.73, 0.72, 12.97], [1.9, 11.64, 10.1], [11.87, 0.02, 10.95], [8.75, 13.49, 2.03], [8.54, 3.15, 0.51], [10.26, 10.68, 3.55], [4.17, 3.25, 10.27], [5.03, 9.0, 12.81], [11.42, 5.59, 3.21], [10.17, 2.74, 9.08], [5.68, 4.66, 2.13], [3.75, 4.07, 6.79], [4.45, 9.94, 6.37], [2.53, 14.0, 11.04], [9.94, 12.39, 5.47], [13.56, 9.63, 11.68], [12.27, 6.93, 9.26], [0.28, 5.88, 13.16], [1.07, 2.43, 12.26], [13.09, 10.62, 1.1], [5.61, 10.51, 9.85], [14.09, 3.64, 4.28], [5.77, 1.53, 2.4], [10.15, 7.04, 6.66], [8.61, 13.2, 9.91], [12.55, 4.78, 11.91], [1.66, 9.98, 4.77], [2.65, 0.71, 4.66], [11.87, 2.24, 2.34], [9.97, 7.24, 10.29], [0.94, 12.05, 6.19], [1.84, 8.46, 0.23], [5.63, 12.14, 11.71], [8.98, 8.5, 3.27], [7.6, 7.51, 0.66], [5.92, 6.14, 8.8], [2.25, 5.51, 2.62], [11.75, 12.85, 7.8], [7.87, 10.03, 7.05]], "Se": [[7.66, 2.96, 2.87], [6.73, 5.43, 14.14], [1.36, 10.54, 1.14], [4.69, 11.65, 8.02], [12.48, 6.69, 6.86], [9.53, 1.21, 11.11], [10.34, 5.5, 12.03], [4.85, 1.66, 4.61], [6.28, 8.38, 6.35], [1.96, 13.7, 2.78], [3.94, 10.95, 4.35], [10.8, 12.02, 10.12], [4.97, 0.16, 11.19], [7.94, 12.39, 12.31], [9.24, 6.32, 4.53], [6.89, 4.09, 10.17], [12.04, 9.32, 13.44], [6.67, 8.38, 2.64], [4.03, 7.51, 0.2], [2.64, 13.72, 6.7], [0.06, 12.15, 8.46], [2.17, 4.45, 12.95], [4.63, 2.76, 0.8], [7.89, 10.02, 9.43], [13.1, 12.9, 5.16], [0.28, 11.75, 11.96], [0.98, 2.11, 5.71], [12.73, 12.92, 1.11], [8.62, 1.78, 7.38], [1.85, 0.49, 13.3], [10.17, 9.41, 6.79], [4.7, 1.88, 8.15], [6.21, 4.82, 6.54], [12.37, 9.53, 3.09], [7.52, 11.95, 5.79], [9.26, 11.28, 1.44], [9.56, 0.18, 4.05], [6.36, 13.52, 1.66], [10.66, 4.26, 1.21], [4.38, 11.19, 13.49], [3.48, 7.45, 3.58], [7.38, 8.76, 12.8], [0.7, 5.92, 4.58], [11.73, 3.44, 4.68], [13.64, 5.03, 9.84], [9.75, 0.67, 0.34], [13.33, 9.08, 9.4], [4.33, 8.63, 10.56], [0.4, 6.84, 1.25], [1.23, 7.93, 12.08], [12.88, 2.56, 12.68], [8.96, 5.94, 8.34], [1.62, 1.89, 9.99], [0.0, 3.36, 1.95], [2.43, 8.77, 6.98], [9.9, 7.69, 1.2], [3.4, 5.29, 9.0], [12.06, 1.1, 8.58]]}}, "density": {"method": "The volume that VASP's r²SCAN+rVV10 gave after the learned potential's quench.", "known_error": "It was about 4% under the measured density in 32 chalcogenide glasses and films.", "g_per_cm3": 4.46}, "thermal_conductivity": {"method": "Calculated by the harmonic theory of Allen and Feldman, in r²SCAN+rVV10 without spin, by our plane-wave PAW DFT code. That relaxed the cell's atoms again at its volume, to 0.003 eV/Å, and found its force constants by perturbation theory, at 300 eV and Γ. They were interpolated to 4×4×4 wavevectors, with the long-ranged forces of the Born charges. A mode's diffusivity sums its couplings to the others by the heat flux, and we gave that sum's delta function a Gaussian's standard deviation of 0.42 meV, which is four spacings of the lower half of the modes. The modes have Bose–Einstein statistics, and the structure is frozen at every temperature. Anharmonicity, the long free paths of sound waves, any electrons' heat and a film's interfaces are left out.", "known_error": "It usually reads low, and it failed its check on changes. For about 35 chalcogenide glasses and films at room temperature, it gave a median of about 0.75 of the measured value, and 0.6 to 1.15 for eight in ten. Most bulk selenides read about 0.7, as did Ge₂Sb₂Te₅, the best-measured film, while one laboratory's films and two Te-rich glasses mostly read high. It followed the changes among bulk Ge–Ga–Se glasses, but among like tellurides it did worse than assuming none. Other temperatures are unchecked, and many such glasses soften or crystallise below 600 K.", "cautions": ["Some of these results are doubtful; see the notes after them."], "at_300_k_w_per_m_k": 0.171, "along_x_y_and_z_at_300_k_w_per_m_k": [0.173, 0.189, 0.152], "by_temperature_w_per_m_k": {"100 K": 0.152, "150 K": 0.163, "200 K": 0.167, "250 K": 0.17, "300 K": 0.171, "400 K": 0.173, "500 K": 0.173, "600 K": 0.174}, "notes_on_the_results": {"cautions": ["In this cell, some interpolated modes away from Γ are imaginary, and are left out."]}}, "dielectric_response": {"method": "Perturbation theory in r²SCAN+rVV10 by our DFT code, on one shifted k-point, with the ions' part from the harmonic modes at Γ. One soft mode can dominate that part in a cell.", "known_error": "These weren't checked against measurements, and defect levels in a quenched cell's gap can inflate them. In 99 chalcogenide cells the electronic constant was a median 6% above that of a method in VASP, and the static one 9%.", "electronic_dielectric_constant": 8.22, "static_dielectric_constant": 18.4, "mean_born_charges_e": {"Ge": 2.26, "Se": -1.63}}, "run_times": ["r²SCAN+rVV10 relaxation, perturbation theory with a field and Allen–Feldman sums in our DFT code (100 atoms): 820 s on 16 vCPUs (AMD EPYC)."]}